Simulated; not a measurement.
{"formula": "Ca3Ni7Pt2", "space_group": "R-3m", "property": "relaxed structure and formation energy", "method": {"name": "r²SCAN", "program": "dft", "known_error": "On magnetic metals in our tests, it missed measured formation enthalpies by 0.08 eV per atom and volumes by 2% on average. Its competing phases and elements may have used any of our builds. Put on one zero, their energies agreed within 0.13 meV per atom in nine of ten, but about one magnetic run in fifty ended in another state."}, "notes": ["A learned potential took the relaxation's first steps, and DFT finished it. No distortion of lower symmetry was looked for, except any that an order of spins or orbitals brings, so the crystal may be unstable against one.", "The values with spin–orbit coupling rest on a further run, with no atom moved and the spins started along c. All the others leave it out.", "The hull is built from a list of measured and predicted phases of these elements, in the same method. Most of those were relaxed by a learned potential and then loosely by DFT, which in a few left the potential's cell as it was.", "In our tests the cohesive energies of 22 transition metals missed by 0.4 eV per atom on average, and a compound carries its elements' errors in proportion.", "The states at the Fermi level are averaged over about 0.1 eV.", "A label such as Ca1 counts that element's sites, in the structure's order.", "The formation energy is relative to fcc Ca, ferromagnetic fcc Ni and fcc Pt.", "Our list of phases has no other structure of this formula, so none was compared.", "r²SCAN can give a metal moments that are too large, or that the real one lacks, and can choose the wrong order."], "structure": {"cell": {"a": 5.047, "c": 24.769}, "sites": [["Ca", "3a", 0, 0, 0], ["Ca", "6c", 0, 0, 0.1405], ["Ni", "3b", 0, 0, 0.5], ["Ni", "18h", 0.1647, 0.8353, 0.4179], ["Pt", "6c", 0, 0, 0.3315]], "relaxed_in": "r²SCAN", "before_relaxation": {"source": "a calculated one from the Open Quantum Materials Database", "space_group": "R-3m", "cell": {"a": 5.078, "c": 24.859}, "sites": [["Ca", "3a", 0, 0, 0], ["Ca", "6c", 0, 0, 0.1403], ["Ni", "3b", 0, 0, 0.5], ["Ni", "18h", 0.1656, 0.8344, 0.4184], ["Pt", "6c", 0, 0, 0.332]]}}, "values": {"formation_energy_eV_per_atom": -0.262, "energy_above_hull_meV_per_atom": 118, "cohesive_energy_eV_per_atom": 4.44, "band_gap_eV": 0.0, "states_at_fermi_level_per_eV_per_atom": 0.61, "unenhanced_sommerfeld_coefficient_mJ_per_K2_per_mol_of_atoms": 1.43, "density_g_per_cm3": 8.4, "volume_Å3_per_atom": 15.18, "magnetic_order": "ferromagnetic", "kind_of_order_is_decided_in_this_method": true, "net_moment_μB_per_formula_unit": 3.0, "formation_energy_with_spin_orbit_eV_per_atom": -0.256, "band_gap_with_spin_orbit_eV": 0.0, "states_at_fermi_level_with_spin_orbit_per_eV_per_atom": 0.63, "dimensions_of_bonding": 3, "is_polar": false, "nearest_neighbours_Å": {"Ni–Ni": 2.49, "Ni–Pt": 2.52, "Ca–Ni": 2.88, "Ca–Pt": 2.91}, "neighbours": {"Ca1": "6 Pt at 2.91 Å, 12 Ni at 3.28 Å and 2 Ca at 3.48 Å", "Ca2": "12 Ni (6 at 2.88, 3 at 2.99 and 3 at 3.06 Å) and 4 Ca (3 at 3.19 and 1 at 3.48 Å)", "Ni1": "6 Ni at 2.49 Å and 6 Ca at 2.99 Å [icosahedron]", "Ni2": "5 Ni (3 at 2.49 and 2 at 2.55 Å), 2 Pt at 2.52 and 2.58 Å and 5 Ca (2 at 2.88, 1 at 3.06 and 2 at 3.28 Å) [icosahedron]", "Pt": "6 Ni (3 at 2.52 and 3 at 2.58 Å), 3 Ca at 2.91 Å and 3 Pt at 2.92 Å"}, "lowest_mixture_of_other_formulas": [{"formula": "Ni", "share_of_atoms": 0.583}, {"formula": "Ca3Pt2", "space_group": "R-3", "share_of_atoms": 0.417, "formation_energy_eV_per_atom": -0.911, "structure_is_from": "the Materials Project"}], "energy_above_that_mixture_meV_per_atom": 118}, "run_times": {"relaxation_and_ground_state": ["The learned potential PET-OMat, first guess at the structure, which DFT may not use (12 atoms): 9 s on 4 vCPUs (Intel Xeon).", "r²SCAN single point, 5 runs (12 atoms): from 14 s (49 k-points, spin-polarised) to 60 s (256 k-points, spin-polarised, light settings) on 4 vCPUs (Intel Xeon), summing to 2.4 min.", "r²SCAN single point, 12 runs (spin-polarised): from 13 s (12 atoms, 500 k-points) to 67 s (24 atoms, 128 k-points, light settings) on 16 vCPUs, summing to 6.3 min.", "r²SCAN relaxation, 2 runs (spin-polarised): 15 s (12 atoms, 242 k-points, 4 steps) and 39 s (24 atoms, 121 k-points, 5 steps) on 16 vCPUs (Intel Xeon).", "r²SCAN single point with band energies (12 atoms, 512 k-points, bands at 150 k-points, spin-polarised): 34 s on 16 vCPUs (Intel Xeon).", "r²SCAN single point with density of states (12 atoms, 108 k-points, 864-point k-mesh for the density of states, spin-polarised): 18 s on 16 vCPUs (Intel Xeon).", "r²SCAN+SOC single point with density of states (12 atoms, 108 k-points, 864-point k-mesh for the density of states): 54 s on 16 vCPUs (Intel Xeon).", "Together these used 2.6 vCPU-hours."]}}